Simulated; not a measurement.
{"formula": "Rb2BeSiTe4", "space_group": "Fddd", "property": "orbital make-up of the electronic states", "method": {"name": "r²SCAN+rVV10, with Löwdin's projections of the states", "program": "our DFT code", "known_error": "In our tests on 61 crystals, our DFT code and VASP agreed within 0.05 eV on a centre and 1 point on a share nine times in ten, but another choice of orbitals often changes a share by 10 to 60% of itself, and typically moves a centre by 0.1 eV, or by 0.3 for an early metal's d and 0.7 for a metal's p."}, "notes": ["Our DFT code projects the states on free atoms' orbitals, made orthogonal by Löwdin's method, and our own script averages over energy, so counts and shares are approximate.", "A shell's centre is the mean energy of the middle 80% of its filled states, over all its element's atoms, and its marks are the means around their 10% and 90% points. Its count includes its share of the bonds, so a formally empty shell has one too.", "Energies are from the valence-band top, and states are counted down to −17 eV. A shell may have gaps between its marks, so its centre is a mean and needn't be a level. Weight in a distant band can pull a mark far out, and the centre too.", "The shares of the highest filled and the lowest empty state are means over any states that are degenerate with them. Those within 0.3 eV can differ, since a flatter band nearby can outweigh that state.", "These states are calculated without spin–orbit coupling, which would split Rb 4p and Te 5p.", "The remaining notes are on the crystal's structure and ground state.", "The gap in r²SCAN+rVV10 is typically 20 to 30% too narrow, by our tests."], "caution": "Some of these results are doubtful; see the notes after them.", "structure": {"origin_choice": 2, "cell": {"a": 6.288, "b": 14.173, "c": 25.846}, "sites": [["Rb", "16g", 0.125, 0.125, 0.3083], ["Be", "8a", 0.125, 0.125, 0.125], ["Si", "8b", 0.125, 0.125, 0.625], ["Te", "32h", 0.1223, 0.2807, 0.4291]], "relaxed_in": "r²SCAN+rVV10", "starting_structure": "a calculated one from the Alexandria database"}, "values": {"filled_shells": {"Rb 4p": {"electrons_per_atom": 6.0, "centre_eV": -11.52, "lower_mark_eV": -11.7, "upper_mark_eV": -11.3}, "Si 3p": {"electrons_per_atom": 2.4, "centre_eV": null, "lower_mark_eV": null, "upper_mark_eV": -2.7}, "Te 5s": {"electrons_per_atom": 1.7, "centre_eV": -10.46, "lower_mark_eV": -12.2, "upper_mark_eV": -5.7}, "Te 5p": {"electrons_per_atom": 4.5, "centre_eV": -1.96, "lower_mark_eV": -4.5, "upper_mark_eV": -0.5}}, "shares_within_0.3_eV_of_the_valence_band_top_percent": {"Te 5p": 95, "the rest": 4}, "shares_within_0.3_eV_of_the_conduction_band_bottom_percent": {"Te 5p": 39, "Si 3p": 1, "Te 5s": 1, "the rest": 59}, "shares_of_the_highest_filled_state_percent": {"Te 5p": 98, "the rest": 2}, "shares_of_the_lowest_empty_state_percent": {"Te 5p": 37, "Si 3p": 1, "the rest": 61}}, "ground_state": {"method": "r²SCAN+rVV10", "program": "our DFT code", "energy_above_hull_meV_per_atom": 46, "magnetic_order": "none"}, "notes_on_the_results": {"notes": ["Part of Si 3p lies far down, among the s bands, which pull its lower mark down to −10.8 eV, and can pull its centre too, which comes out at −5.04 eV, so neither is given as a value.", "The highest energy at which Rb 4p holds most of the states is −11.39 eV, and the next band begins 0.30 eV above that.", "The rest of the states lies in shells that aren't named, such as most elements' outer s, or in no orbital, as between the atoms. At the conduction-band bottom it is so large that the named shells are a poor description. Most metals' empty p shells aren't projected on, so their neighbours' counts and shares take in part of that weight."]}, "run_times": {"this_property": ["Our DFT code, r²SCAN+rVV10 single point with density of states (16 atoms, 5×5×5 k-mesh, 10×10×10 k-mesh for the density of states): 41 s on 16 vCPUs (AMD EPYC)."]}}